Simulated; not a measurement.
{"material": "amorphous Hf₅₈Zr₂₈La₁₄ oxynitride with 44% N", "family": "amorphous high-κ oxides", "design": {"base": "Hf", "second": "La", "second_percent": 14, "third": "Zr", "third_percent": 28, "fourth": null, "fourth_percent": 0, "nitrogen": 44}, "nominal_atomic_percent": {"Hf": 22.46, "La": 5.42, "N": 26.96, "O": 34.31, "Zr": 10.84}, "method": "One cell of this glass, which learned potentials quenched from the melt and DFT then relaxed. One cell's values scatter about the glass's. Springs kept the hot anions from pairing. So fast a quench leaves more disorder than a real glass has, and the composition may really crystallise or unmix. VASP then calculated the cells in r²SCAN+rVV10 at one k-point, without spin. A cell counts as relaxed if no force is over 0.15 eV/Å. A learned potential proposes how the ions follow a strain or a field, and directions in which it slides are pinned. That can leave one cell's modulus a fifth too high. The moduli are Voigt's averages, an upper bound. Neighbours are counted within 1.32 times the cation's usual distance to its three nearest anions, and their means are over the cations. The mean bond length averages each kind of bond's median. The formation energy is from the elements' crystals and molecules, whose runs had their own cutoff and k-meshes, with no correction. The electrons' responses are plain r²SCAN's. The spectrum is of independent electrons on a finer mesh, with the empty bands raised by HSE06's shift. Tauc's line is fitted where α is 30,000 to 200,000 per cm, and no gap is given where it ends well below the cells' lowest transitions. The index is at 633 nm, from ε∞ in a finite field, with that spectrum's dispersion.", "check_against_measurements": {"summary": "Against measurements on dense films and bulk glasses of oxides and oxynitrides, this method's mean error, and its root-mean-square error in a change, were: density 1% low and 5% (45 cases); Young's modulus 18% low and 21% (29 cases); index 1% high and 3% (34 cases); dielectric constant κ 3% low and 37% (76 cases); Tauc gap 13% low and 23% (31 cases, and 1 with no value). Over amorphous materials of all sorts, they were 1% high and 2% for 50 bond lengths, and 1% high and 13% for 53 coordination numbers. No formation energy or thermal conductivity was compared.", "properties": {"density": {"bar": "met", "least_change_taken_as_resolved": "12%"}, "Young's modulus": {"bar": "missed, with an error in a change of 21% (23% among films), against a bar of 11% and 64% for predicting no change", "least_change_taken_as_resolved": "26%"}, "refractive index": {"bar": "missed, with an error in a change of 4.1% among films, against a bar of 3.5% and 19% for predicting no change", "least_change_taken_as_resolved": "7%"}, "dielectric constant κ": {"bar": "missed, with an error in a change of 37% (45% among films), against a bar of 15% and 90% for predicting no change", "least_change_taken_as_resolved": "57%"}, "Tauc gap": {"bar": "missed, with an error in a change of 23%, against a bar of 9% and 39% for predicting no change", "least_change_taken_as_resolved": "26%"}, "mean bond length": {"bar": "missed, with an error in a change of 2.7% among films, against a bar of 2% and 22% for predicting no change", "least_change_taken_as_resolved": "4%"}, "mean coordination number": {"bar": "missed, with an error in a change of 13% (15% among films), against a bar of 10% and 69% for predicting no change", "least_change_taken_as_resolved": "17%"}}}, "atoms_in_the_cell": {"Hf": 23, "La": 5, "N": 27, "O": 35, "Zr": 11}, "density_g_per_cm3": 8.004, "youngs_modulus_gpa": 117.746, "mean_coordination": 6.0, "mean_bond_length_angstrom": 2.189, "formation_energy_ev_per_atom": -2.794, "static_dielectric_constant": 27.539, "refractive_index": 2.428, "tauc_gap_ev": 3.12, "bulk_modulus_gpa": 125.182, "shear_modulus_gpa": 43.829, "electronic_dielectric_constant": 5.524, "hse06_gap_between_levels_at_gamma_ev": 3.173, "failures": [], "structure_from_the_learned_potential": {"cubic_cell_side_angstrom": 11.177, "positions_angstrom": {"Hf": [[0.946, 6.518, 7.89], [8.059, 10.933, 8.151], [4.984, 2.648, 6.847], [1.719, 10.958, 8.789], [2.44, 1.093, 5.994], [10.1, 2.172, 3.832], [9.29, 8.188, 0.857], [1.085, 11.031, 3.518], [5.976, 4.943, 4.984], [8.922, 9.935, 4.134], [10.552, 0.27, 6.405], [4.901, 3.034, 0.823], [1.147, 8.717, 5.721], [4.302, 2.342, 3.703], [1.127, 2.784, 1.049], [4.781, 6.142, 1.51], [6.505, 8.127, 4.334], [4.335, 7.297, 6.602], [6.572, 8.154, 9.7], [7.318, 2.993, 3.035], [4.165, 10.277, 3.927], [6.912, 0.71, 5.263], [10.476, 11.042, 0.906]], "La": [[3.191, 7.77, 10.029], [6.857, 10.766, 1.516], [2.076, 4.928, 4.473], [9.968, 5.527, 2.891], [8.665, 6.857, 6.949]], "N": [[1.328, 4.767, 6.972], [8.642, 1.584, 9.008], [6.264, 4.333, 6.989], [0.786, 0.643, 10.664], [7.401, 3.961, 9.484], [10.788, 7.912, 6.9], [10.838, 10.146, 4.73], [10.385, 10.915, 8.381], [6.563, 10.146, 3.861], [6.049, 2.791, 4.824], [2.845, 0.793, 3.842], [6.44, 1.287, 7.44], [2.415, 7.653, 6.963], [9.224, 9.788, 2.125], [3.055, 2.069, 1.083], [3.445, 10.669, 10.049], [4.251, 3.455, 8.64], [0.087, 1.289, 2.279], [2.321, 9.286, 3.968], [0.874, 2.061, 7.803], [5.034, 7.147, 8.535], [8.406, 10.671, 6.16], [9.339, 2.105, 6.129], [10.441, 6.682, 9.319], [8.263, 1.185, 3.682], [4.568, 4.204, 2.705], [1.507, 10.592, 6.685]], "O": [[10.959, 7.431, 1.797], [4.276, 10.31, 1.873], [5.843, 1.524, 10.779], [1.003, 4.317, 2.247], [8.521, 7.99, 4.513], [6.255, 10.195, 9.115], [7.485, 8.826, 0.196], [2.978, 6.963, 1.558], [9.478, 4.546, 7.591], [5.662, 1.635, 2.379], [10.307, 9.362, 10.857], [4.83, 4.839, 11.08], [3.516, 1.001, 7.767], [3.33, 2.985, 5.54], [5.245, 7.509, 0.044], [8.755, 0.755, 0.456], [9.818, 3.393, 10.722], [7.539, 6.464, 9.23], [5.901, 6.918, 2.947], [2.225, 5.795, 9.345], [8.336, 8.842, 8.517], [6.942, 3.489, 1.122], [1.325, 9.026, 9.188], [8.847, 6.146, 0.748], [0.606, 1.545, 5.071], [4.774, 8.773, 5.304], [0.971, 6.956, 4.177], [1.233, 10.013, 1.642], [1.129, 3.34, 10.28], [4.75, 0.584, 5.339], [6.491, 6.811, 5.873], [4.113, 5.753, 5.333], [9.281, 3.376, 2.489], [10.85, 4.067, 4.627], [7.682, 4.846, 3.938]], "Zr": [[5.01, 0.593, 9.172], [2.801, 0.03, 0.725], [2.232, 3.82, 8.674], [7.957, 3.006, 7.614], [10.443, 8.828, 8.857], [7.961, 2.489, 10.784], [9.136, 5.357, 10.09], [10.887, 3.48, 6.563], [10.752, 1.839, 9.452], [1.546, 7.993, 2.527], [5.707, 5.009, 8.978]]}}, "structure_relaxed_by_dft": {"cubic_cell_side_angstrom": 11.183, "positions_angstrom": {"Hf": [[0.935, 6.515, 7.914], [8.032, 10.944, 8.152], [4.992, 2.641, 6.821], [1.715, 10.916, 8.78], [2.398, 1.122, 6.018], [10.119, 2.218, 3.802], [9.299, 8.187, 0.836], [1.089, 11.045, 3.518], [5.94, 4.963, 4.923], [8.933, 9.89, 4.118], [10.531, 0.276, 6.405], [4.909, 3.02, 0.815], [1.129, 8.708, 5.721], [4.315, 2.309, 3.699], [1.145, 2.788, 1.079], [4.769, 6.135, 1.512], [6.504, 8.113, 4.354], [4.327, 7.32, 6.609], [6.562, 8.177, 9.715], [7.339, 3.027, 3.012], [4.178, 10.282, 3.953], [6.968, 0.737, 5.245], [10.495, 11.037, 0.899]], "La": [[3.194, 7.751, 10.07], [6.883, 10.793, 1.512], [2.075, 4.945, 4.496], [9.906, 5.629, 3.023], [8.627, 6.827, 7.001]], "N": [[1.316, 4.763, 6.98], [8.649, 1.596, 8.955], [6.24, 4.345, 6.981], [0.821, 0.627, 10.68], [7.393, 3.972, 9.468], [10.768, 7.897, 6.898], [10.841, 10.178, 4.722], [10.421, 10.93, 8.415], [6.622, 10.131, 3.864], [6.083, 2.813, 4.811], [2.843, 0.782, 3.91], [6.454, 1.273, 7.424], [2.393, 7.643, 6.953], [9.245, 9.795, 2.106], [3.074, 2.049, 1.13], [3.453, 10.654, 10.039], [4.272, 3.383, 8.67], [0.103, 1.3, 2.275], [2.328, 9.29, 3.967], [0.873, 2.047, 7.794], [5.015, 7.172, 8.558], [8.438, 10.667, 6.165], [9.31, 2.127, 6.076], [10.419, 6.695, 9.359], [8.281, 1.207, 3.62], [4.598, 4.215, 2.732], [1.484, 10.598, 6.675]], "O": [[10.939, 7.448, 1.832], [4.286, 10.343, 1.906], [5.848, 1.516, 10.787], [1.084, 4.286, 2.306], [8.534, 7.928, 4.448], [6.261, 10.218, 9.134], [7.49, 8.844, 0.202], [2.968, 6.973, 1.532], [9.484, 4.543, 7.583], [5.692, 1.652, 2.368], [10.333, 9.362, 10.857], [4.821, 4.83, 11.096], [3.523, 0.974, 7.732], [3.343, 2.981, 5.527], [5.268, 7.507, 0.067], [8.811, 0.766, 0.393], [9.817, 3.398, 10.701], [7.523, 6.469, 9.283], [5.823, 6.879, 3.028], [2.224, 5.778, 9.347], [8.328, 8.837, 8.518], [6.954, 3.474, 1.093], [1.323, 8.989, 9.181], [8.831, 6.146, 0.799], [0.577, 1.557, 5.077], [4.801, 8.814, 5.348], [0.943, 6.974, 4.182], [1.242, 10.01, 1.643], [1.149, 3.314, 10.295], [4.835, 0.625, 5.273], [6.476, 6.823, 5.908], [4.101, 5.784, 5.333], [9.306, 3.458, 2.498], [10.859, 4.097, 4.638], [7.678, 4.905, 3.932]], "Zr": [[4.995, 0.612, 9.16], [2.811, 0.02, 0.713], [2.246, 3.798, 8.694], [7.958, 3.024, 7.585], [10.427, 8.829, 8.858], [7.953, 2.481, 10.745], [9.122, 5.361, 10.15], [10.898, 3.474, 6.559], [10.779, 1.813, 9.466], [1.543, 7.998, 2.519], [5.702, 5.008, 8.972]]}}, "run_times": ["melt and quench on the learned potential PET-MAD-S 1.6 (with VASP's single points, to correct its pressure), 6 runs (101 to 103 atoms): 7,022 to 10,870 s each on 4 vCPUs (AMD EPYC).", "r²SCAN+rVV10 relaxation in VASP, 6 runs (101 to 103 atoms): 782 to 4,512 s each on 16 vCPUs (AMD EPYC).", "r²SCAN response to a field in VASP, 4 runs (101 to 103 atoms): 3,654 to 5,945 s each on 16 vCPUs (AMD EPYC).", "r²SCAN+rVV10 force constants in VASP, 4 runs (101 to 103 atoms): 813 to 1,852 s each on 16 vCPUs (AMD EPYC, Intel Xeon).", "r²SCAN+rVV10 elastic constants in VASP, 6 runs (101 to 103 atoms): 1,206 to 2,744 s each on 16 vCPUs (AMD EPYC, Intel Xeon).", "HSE06 levels in VASP, 4 runs (101 to 103 atoms): 379 to 656 s each on 16 vCPUs (AMD EPYC).", "r²SCAN optical spectrum in VASP, 4 runs (101 to 103 atoms): 1,246 to 1,779 s each on 16 vCPUs (AMD EPYC).", "r²SCAN response to a field in VASP (again, by damped steps, as the Born charges had missed their sum rule) (101 atoms): 3,484 s on 16 vCPUs (Intel Xeon)."]}